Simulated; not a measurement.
{"formula": "C16H11Cl7CoN3", "space_group": "P-1", "property": "relaxed structure and formation energy", "method": {"name": "r²SCAN+rVV10", "program": "dft", "known_error": "On molecular and organic crystals with hydrogen in our tests, none with a Hubbard U, it put 14 formation energies 0.1 eV per atom below their measured enthalpies, and made volumes 5% too small, on average. Its competing phases and elements may have used any of our builds. Put on one zero, their energies agreed within 0.13 meV per atom in nine of ten, but about one magnetic run in fifty ended in another state."}, "notes": ["The hull is built from a list of measured and predicted phases of these elements, in the same method. Most of those were relaxed by a learned potential and then loosely by DFT, which in a few left the potential's cell as it was.", "In our tests the cohesive energies of 22 transition metals missed by 0.4 eV per atom on average, and a compound carries its elements' errors in proportion.", "The formation energy leaves out zero-point energy, which matters with so much hydrogen.", "The cohesive energy is relative to free atoms, and not to free molecules.", "An organic compound can lie far above the hull and still keep, since its bonds change only over high barriers.", "The groups are judged by their atoms' distances, and leave out bonds to metals.", "A label such as C1 counts that element's sites, in the structure's order.", "The formation energy is relative to ferromagnetic fcc Co (lower in r²SCAN+rVV10 than its usual form), graphite, N₂ molecules, H₂ molecules and Cl₂ molecules.", "Our list of phases has no other structure of this formula, so none was compared.", "In a crystal of molecules, the gap in r²SCAN+rVV10 was typically 35 to 45% narrower than by G₀W₀ in our tests."], "structure": {"cell": {"a": 8.342, "b": 10.47, "c": 11.545, "alpha": 92.8, "beta": 110.35, "gamma": 89.03}, "sites": [["Co", "2i", 0.1809, 0.1897, 0.3043], ["C", "2i", 0.0081, 0.2002, 0.5912], ["C", "2i", 0.0275, 0.1749, 0.4775], ["C", "2i", 0.0938, 0.886, 0.6347], ["C", "2i", 0.1287, 0.9527, 0.8377], ["C", "2i", 0.14, 0.2651, 0.6833], ["C", "2i", 0.2489, 0.6741, 0.0215], ["C", "2i", 0.2538, 0.9324, 0.6469], ["C", "2i", 0.2897, 0.0014, 0.8553], ["C", "2i", 0.2893, 0.2998, 0.6642], ["C", "2i", 0.2984, 0.6024, 0.4852], ["C", "2i", 0.3009, 0.27, 0.5488], ["C", "2i", 0.343, 0.627, 0.6117], ["C", "2i", 0.3543, 0.989, 0.7598], ["C", "2i", 0.4102, 0.6372, 0.4268], ["C", "2i", 0.4366, 0.3044, 0.5032], ["C", "2i", 0.4973, 0.6875, 0.6762], ["N", "2i", 0.0352, 0.8938, 0.7312], ["N", "2i", 0.1711, 0.2103, 0.4607], ["N", "2i", 0.3957, 0.2784, 0.3797], ["H", "2i", 0.1048, 0.8301, 0.3914], ["H", "2i", 0.0729, 0.9592, 0.9095], ["H", "2i", 0.1323, 0.6855, 0.9423], ["H", "2i", 0.1799, 0.5544, 0.4316], ["H", "2i", 0.2589, 0.6027, 0.661], ["H", "2i", 0.2992, 0.9264, 0.5693], ["H", "2i", 0.3602, 0.0489, 0.9434], ["H", "2i", 0.3909, 0.3495, 0.7369], ["H", "2i", 0.3787, 0.6179, 0.3283], ["H", "2i", 0.481, 0.0227, 0.7711], ["H", "2i", 0.4617, 0.2886, 0.2256], ["Cl", "2i", 0.0419, 0.3787, 0.265], ["Cl", "2i", 0.118, 0.3042, 0.8226], ["Cl", "2i", 0.1907, 0.1721, 0.1121], ["Cl", "2i", 0.2337, 0.5272, 0.0869], ["Cl", "2i", 0.2674, 0.8034, 0.13], ["Cl", "2i", 0.3143, 0.0013, 0.3552], ["Cl", "2i", 0.425, 0.6724, 0.9682]], "relaxed_in": "r²SCAN+rVV10", "before_relaxation": {"source": "a measured one from the Crystallography Open Database", "space_group": "P-1", "cell": {"a": 8.409, "b": 10.739, "c": 11.667, "alpha": 93.67, "beta": 109.62, "gamma": 90.9}, "sites": [["Co", "2i", 0.1845, 0.1865, 0.3024], ["C", "2i", 0.0115, 0.1995, 0.5887], ["C", "2i", 0.0306, 0.1739, 0.4761], ["C", "2i", 0.0924, 0.8894, 0.6355], ["C", "2i", 0.1307, 0.9553, 0.838], ["C", "2i", 0.1438, 0.265, 0.6797], ["C", "2i", 0.2455, 0.6691, 0.0199], ["C", "2i", 0.2507, 0.9366, 0.646], ["C", "2i", 0.2908, 0.0048, 0.8534], ["C", "2i", 0.2917, 0.3009, 0.6604], ["C", "2i", 0.2941, 0.6015, 0.4872], ["C", "2i", 0.3029, 0.2711, 0.5459], ["C", "2i", 0.3349, 0.6293, 0.6109], ["C", "2i", 0.352, 0.9941, 0.7574], ["C", "2i", 0.4076, 0.6342, 0.4299], ["C", "2i", 0.4399, 0.3058, 0.5004], ["C", "2i", 0.4885, 0.6909, 0.6755], ["N", "2i", 0.0341, 0.8969, 0.732], ["N", "2i", 0.1732, 0.21, 0.4586], ["N", "2i", 0.4017, 0.2767, 0.3787], ["H", "2i", 0.0843, 0.8277, 0.3957], ["H", "2i", 0.089, 0.9613, 0.9029], ["H", "2i", 0.1401, 0.6781, 0.9482], ["H", "2i", 0.1915, 0.5603, 0.4421], ["H", "2i", 0.2582, 0.6087, 0.6493], ["H", "2i", 0.2889, 0.9301, 0.5794], ["H", "2i", 0.3574, 0.043, 0.9291], ["H", "2i", 0.3811, 0.3423, 0.7227], ["H", "2i", 0.3823, 0.6165, 0.3462], ["H", "2i", 0.4621, 0.0233, 0.7683], ["H", "2i", 0.4845, 0.2882, 0.2413], ["Cl", "2i", 0.0537, 0.3703, 0.2654], ["Cl", "2i", 0.1226, 0.3042, 0.819], ["Cl", "2i", 0.1974, 0.1646, 0.1136], ["Cl", "2i", 0.2344, 0.5276, 0.0869], ["Cl", "2i", 0.2625, 0.7967, 0.126], ["Cl", "2i", 0.3093, 0.0044, 0.3541], ["Cl", "2i", 0.4209, 0.6726, 0.9693]]}}, "values": {"formation_energy_eV_per_atom": -0.183, "energy_above_hull_meV_per_atom": 237, "cohesive_energy_eV_per_atom": 4.86, "band_gap_eV": 2.3, "gap_is_direct": false, "least_direct_gap_eV": 2.31, "density_g_per_cm3": 1.94, "volume_Å3_per_atom": 12.42, "magnetic_order": "none", "covalent_groups_of_non_metals_per_formula_unit": {"C15H10ClN3": 1, "CHCl3": 1}, "dimensions_of_bonding": 0, "is_polar": false, "nearest_neighbours_Å": {"C–H": 1.08, "C–N": 1.33, "C–C": 1.39, "C–Cl": 1.71, "Co–N": 1.84, "Co–Cl": 2.25}, "neighbours": {"Co": "3 N (1 at 1.84, 1 at 1.92 and 1 at 1.93 Å) and 3 Cl (2 at 2.25 and 1 at 2.26 Å) [CoN₃Cl₃ octahedron, angles 83 to 97°]", "C1, C7, C8, C9, C10, C12, C13 and C14": "1 H at 1.08 to 1.09 Å and 2 C at 1.39 Å (C–C–C 118 to 119°)", "C2, C3, C11 and C15": "1 N at 1.34 to 1.36 Å and 2 C at 1.39 to 1.46 Å", "C4 and C16": "1 H at 1.08 Å, 1 N at 1.33 Å and 1 C at 1.39 Å (N–C–C 121 to 122°)", "C5": "2 C at 1.39 Å (121° apart) and 1 Cl at 1.71 Å", "C6": "1 H at 1.09 Å and 3 Cl (2 at 1.77 and 1 at 1.78 Å)", "N1, N2 and N3": "2 C at 1.33 to 1.36 Å (120 to 123° apart) and 1 Co at 1.84 to 1.93 Å", "H1, H2, H3, H4, H5, H6, H7, H8, H9, H10 and H11": "1 C at 1.08 to 1.09 Å", "Cl1, Cl3 and Cl6": "1 Co at 2.25 to 2.26 Å", "Cl2, Cl4, Cl5 and Cl7": "1 C at 1.71 to 1.78 Å"}, "lowest_mixture_of_other_formulas": [{"formula": "NH4Cl", "space_group": "P-43m", "share_of_atoms": 0.434, "formation_energy_eV_per_atom": -0.706, "structure_is_from": "the Materials Project"}, {"formula": "C", "share_of_atoms": 0.41}, {"formula": "CoCl3", "space_group": "C2/m", "share_of_atoms": 0.105, "formation_energy_eV_per_atom": -0.95, "structure_is_by_analogy": true}, {"formula": "C2Cl6", "space_group": "Pnma", "share_of_atoms": 0.044, "formation_energy_eV_per_atom": -0.301, "structure_is_from": "the Materials Project"}, {"formula": "N2", "space_group": "P4_2/mnm", "share_of_atoms": 0.007, "formation_energy_eV_per_atom": -0.047, "structure_is_from": "the Materials Project"}], "energy_above_that_mixture_meV_per_atom": 237}, "measured": ["Measured at 173 K: a = 8.409 Å, b = 10.739 Å, c = 11.667 Å, α = 93.67°, β = 109.62° and γ = 90.90° (Constable et al., Dalton transactions, 2011; COD 7017004). The relaxed volume is 4.6% smaller. In the measured cell, the relaxed fractional coordinates put every atom but H within 0.14 Å of its measured place, and every H within 0.22 Å. A measured place of H is often rough, above all where it was found with X-rays, which hardly see H and put it too near the atom that it is bonded to."], "notes_on_the_results": {"notes": ["DFT reaches this structure both by itself and after a learned potential has taken the relaxation's first steps. No distortion of lower symmetry was looked for, except any that an order of spins or orbitals brings, so the crystal may be unstable against one.", "The strongest bonds, judged by their lengths, form separate CoC₁₅N₃H₁₀Cl₄ and CHCl₃ groups, and the shortest contact between those is H–Cl at 2.40 Å. Between atoms other than H it is Cl–Cl at 3.16 Å.", "No moments survive from a start with parallel spins.", "The band gap is indirect, from the zone-boundary point k = (0.5, 0, −0.5) to a point near k = (−0.14, 0.01, 0.13). At their nearest, the two edges' k-points lie 0.29 Å⁻¹ apart. The least direct gap lies at a point near k = (−0.17, 0.02, 0.4). Here k is in the reciprocal axes of the conventional cell."]}, "run_times": {"relaxation_and_ground_state": ["The learned potential PET-OMat, first guess at the structure, which DFT may not use (76 atoms): 27 s on 4 vCPUs (AMD EPYC).", "r²SCAN+rVV10 single point, 4 runs (76 atoms, 12 k-points, spin-polarised): 29 to 44 s each on 16 vCPUs (Intel Xeon), summing to 2.4 min.", "r²SCAN+rVV10 relaxation, 5 runs (76 atoms): from 9 s (12 k-points, 2 steps) to 66 s (48 k-points, 2 steps) on 16 vCPUs, summing to 3.2 min.", "r²SCAN+rVV10 single point with band energies, 3 runs (76 atoms, 12 k-points): from 20 s (bands at 15 k-points) to 76 s (bands at 75 k-points) on 16 vCPUs, summing to 2.1 min.", "Together these used 2.1 vCPU-hours."]}}